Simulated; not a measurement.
{"formula": "EuS", "space_group": "Fm-3m", "property": "relaxed structure and ground state", "method": {"name": "AM05", "program": "VASP 6.6.1", "in_general": "The crystal is relaxed with density functional theory in VASP, a plane-wave PAW code, using AM05, a GGA functional, with spin. DFT starts from a learned potential's guess (PET-MAD or PET-OMat) where that lies near the starting structure, and from the starting structure too where the guess goes far. A few collinear magnetic orders are tried wherever a moment survives, and the relaxation keeps the starting symmetry unless such an order lowers it. All this is at 0 K, for perfectly ordered crystals, without zero-point energy, spin–orbit coupling, a Hubbard U or long-range dispersion forces. VASP gives the energies, forces and stresses, and our own optimiser moves the atoms and the cell, with the stress corrected for the finite cutoff.", "caveats": ["The ground state's runs didn't search the filling of the open d or f shell, so a state of lower energy, perhaps with a gap, may have been missed."]}, "notes": ["Eu's 4f electrons are in the valence. Functionals often place such levels poorly, and we haven't tested AM05 on them."], "values": {"volume_Å3_per_atom": 23.63, "density_g_per_cm3": 6.47, "band_gap_eV": 0.0, "magnetic_order": "ferromagnetic", "net_spin_moment_μB_per_formula_unit": 6.94, "largest_atomic_spin_moment_μB": 6.66}, "structure": {"cell": {"a": 5.739}, "sites": [["Eu", "4a", 0, 0, 0], ["S", "4b", 0.5, 0.5, 0.5]], "relaxed_in": "AM05", "starting_structure": "a measured one from the Crystallography Open Database", "before_relaxation": {"space_group": "Fm-3m", "cell": {"a": 5.969}, "sites": [["Eu", "4a", 0, 0, 0], ["S", "4b", 0.5, 0.5, 0.5]]}}, "measured": ["Measured at an unlisted temperature: a = 5.969 Å (Nowacki, Zeitschrift für Kristallographie, 1938; COD 8104348). Cells that old were often given in kX units, and so may be 0.2% too short. The relaxed volume is 11.1% smaller."], "notes_on_the_results": {"notes": ["Relaxed EuS: space group Fm-3m, 2 atoms in the primitive cell, 23.63 Å³ per atom, 6.47 g/cm³", "Neighbours: Eu has 6 S at 2.87 Å [EuS₆ octahedron]. S has 6 Eu at 2.87 Å.", "Elemental S couldn't be calculated in AM05, so there is no formation energy.", "Magnetism: ferromagnetic, with a net moment of 6.94 μB per formula unit (μ₀M = 1.710 T). The pairs that S bridges at over 140° are Eu–S–Eu at 5.74 Å (180°). The moments within atomic spheres, whose radii are about 0.4 of each atom's shortest bond and so grow with it, are Eu 6.66, S −0.06 μB.", "This is the lowest state found from five collinear starts. On the structure relaxed from parallel spins, rougher runs with fewer k-points give the states these energies in meV per Eu, by the share of Eu–Eu pairs that are opposed: parallel, 0; 1/3 at 4.06 Å and 1/3 at 5.74 Å, +17.2; 2/3 at 4.06 Å and none at 5.74 Å, +28; half at 4.06 Å and all at 5.74 Å, +36. With each relaxed and with the full k-points, the best other state of short period lies 27 meV per Eu higher. An order that turns over less often, as with two layers up and two down, or unevenly, as with one spin in four, lies closer to parallel spins, at +16.6 meV per Eu with the full k-points, but isn't counted as the best other state. The list leaves out further states, from +38 up.", "Band gap (AM05): none, so it is a metal. The density of states at the Fermi level, averaged over about 0.1 eV, is 0.62 per eV per atom. Its spin polarisation is 79%, in favour of the majority spin."]}, "run_times": {"this_calculation": ["VASP, AM05 single point, 7 runs (spin-polarised): from 10 s (2 atoms, 5×5×5 k-mesh, light settings) to 3.0 min (8 atoms, 864 k-points) on 16 vCPUs, summing to 7.7 min.", "The learned potential PET-OMat, finite-difference Hessian to precondition DFT's relaxation, 6 runs: from 7 s (2 atoms) to 10 s (4 atoms) on 4 vCPUs (AMD EPYC), summing to 48 s.", "VASP, AM05 relaxation, 6 runs (spin-polarised): from 51 s (2 atoms, 1,024 k-points, 3 steps) to 8.8 min (8 atoms, 864 k-points, 4 steps) on 16 vCPUs (AMD EPYC), summing to 17 min.", "VASP, AM05 single point with band energies (2 atoms, 3,456 k-points, bands at 96 k-points, spin-polarised): 35 s on 16 vCPUs (AMD EPYC).", "Together these used 6.7 vCPU-hours."]}}